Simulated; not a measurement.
{"formula": "ZrGeTe3Se", "space_group": "Cmc2_1", "property": "piezoelectric response", "method": {"name": "r²SCAN+rVV10, from the Berry phases and stresses of strained cells, the Born charges and the vibrations at Γ, at 0 K, with the response to a field in r²SCAN", "program": "dft", "known_error": "In our tests of r²SCAN on three crystals like wurtzite, d₃₃ was 2 to 20% from the measured one, and a soft crystal's coefficients, or those whose electrons' and atoms' parts largely cancel, can be much further off."}, "notes": ["The coefficients are the independent ones of one domain, in Voigt's notation, with x along a and y in the plane of a and b. e is for a held strain, and d for a free crystal. Both change sign in the inverted crystal.", "The values leave out spin–orbit coupling.", "The remaining notes are on the crystal's structure and ground state.", "Without spin–orbit coupling, a narrow gap in r²SCAN+rVV10 of a compound of Sb, Te, Hg or Tl can be too wide as well as too narrow."], "structure": {"cell": {"a": 3.949, "b": 16.82, "c": 10.538}, "sites": [["Zr", "4a", 0, 0.1559, 0], ["Ge", "4a", 0, 0.275, 0.1925], ["Te", "4a", 0, 0.1196, 0.7156], ["Te", "4a", 0, 0.3918, 0.7002], ["Te", "4a", 0, 0.4756, 0.4779], ["Se", "4a", 0, 0.2392, 0.4211]], "relaxed_in": "r²SCAN+rVV10", "starting_structure": "a calculated one from the Open Quantum Materials Database"}, "values": {"largest_longitudinal_e_C_per_m2": 0.31, "largest_longitudinal_d_pC_per_N": 9.2, "largest_shear_d_pC_per_N": 16.8, "size_of_hydrostatic_d_pC_per_N": 10.2, "largest_longitudinal_g_mV_m_per_N": 86.9, "largest_thickness_coupling_k2_percent": 1.8, "largest_shear_thickness_coupling_k2_percent": 2.4, "largest_clamped_film_e31f_C_per_m2": 0.23, "largest_harvesting_figure_GPa": 0.38, "e_C_per_m2": {"e15": 0.17, "e24": 0.22, "e31": -0.08, "e32": 0.27, "e33": 0.14}, "d_pC_per_N": {"d15": 7.6, "d24": 10.5, "d31": -2.4, "d32": 14.4, "d33": -1.9}, "elastic_constants_GPa": {"C11": 95.6, "C12": 12.0, "C13": 15.5, "C22": 23.7, "C23": 21.2, "C33": 65.3, "C44": 20.9, "C55": 21.8, "C66": 12.7}}, "ground_state": {"method": "r²SCAN+rVV10", "program": "dft", "energy_above_hull_meV_per_atom": 6, "magnetic_order": "none"}, "notes_on_the_results": {"notes": ["The longitudinal e is largest in size along (x, y, z) = (0.00, 0.76, 0.65), at +0.31 C/m². Of that, +0.01 comes from the electrons with the atoms held, and +0.30 from the atoms' shifts.", "A plate's most nearly longitudinal thickness vibration has a coupling k² of up to 1.8%, with the plate's normal along (x, y, z) = (0.00, 0.93, 0.37). Along it, the static permittivity with the cell held is 11.0, and the stiffness against stretching is 34 GPa. A shear thickness vibration's k² is up to 2.4%, with the normal along b. Its motion is along (x, y, z) = (0.00, 0.00, 1.00), with an e of 0.22 C/m² in size and a stiffness at zero field of 20.9 GPa. The static permittivity along that normal is 10.3.", "In a film that its substrate holds in the plane, the transverse coefficient e₃₁,f, which is the charge on its faces for a stretch in the plane, is up to 0.23 C/m² in size, with the film's normal along c. With that normal, e₃₁,f is +0.23 C/m² for a stretch along (x, y, z) = (0.00, 1.00, 0.00), against −0.12 for one across that. Of the +0.23, +0.19 comes from the electrons with the atoms held, and +0.04 from the atoms' shifts. The harvesting figure e₃₁,f²/ε is up to 0.38 GPa, with the normal along c, where the film's relative permittivity is 15.3.", "In size, the largest longitudinal d is 9.2 pC/N, along (x, y, z) = (0.00, 0.83, 0.56). The largest voltage coefficient g of a plate with electrodes on its faces, which is d over the free crystal's permittivity, both along its normal, is 86.9 mV m/N, along (x, y, z) = (0.00, 0.86, 0.51). The largest shear coefficient of any cut is 16.8 pC/N in size, with the field along c, and the shear in the plane normal to the field. The hydrostatic coefficient, which is the polarisation that an equal pressure on all sides gives, is 10.2 pC/N in size. For a field along the polar axis, in whichever sense gives the larger result, the least of the three principal strain coefficients is −2.4 pC/N."]}, "run_times": {"this_property": ["r²SCAN+rVV10 finite-difference Γ-point phonons with their ground state (12 atoms, 120 k-points): 4.7 min on 16 vCPUs (Intel Xeon).", "r²SCAN DFPT permittivity and Born charges with their ground state (12 atoms, 120 k-points, further k-points of its own for the field's response): 2.3 min on 16 vCPUs (Intel Xeon).", "r²SCAN+rVV10 single point with Berry-phase polarisation, 7 runs (12 atoms, 720 k-points): 40 s to 1.7 min each on 16 vCPUs, summing to 7.4 min.", "Together these used 3.8 vCPU-hours."]}}